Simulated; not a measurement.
{"formula": "Na2Mg(CO3)2", "space_group": "R-3", "property": "relaxed structure and ground state", "method": {"name": "r²SCANh", "program": "dft", "in_general": "The crystal is relaxed with density functional theory in a plane-wave PAW code, using r²SCANh, a hybrid of r²SCAN with a tenth of exact exchange, with spin. DFT starts from a learned potential's guess (PET-MAD or PET-OMat) where that lies near the starting structure, and from the starting structure too where the guess goes far. A few collinear magnetic orders are tried wherever a moment survives, and the relaxation keeps the starting symmetry unless such an order lowers it. All this is at 0 K, for perfectly ordered crystals, without zero-point energy, spin–orbit coupling, a Hubbard U or long-range dispersion forces. Here r²SCAN relaxes each crystal first and searches its magnetic orders. r²SCANh then relaxes it again on a coarser k-mesh, and its energy is corrected to the usual mesh by the change that r²SCAN shows between the two. That leaves an error of about 2 meV per atom in an insulator, and up to 20 in a metal. Where both functionals give a crystal no moments and a gap of over 0.15 eV, and r²SCAN shows that the coarser mesh displaces its structure, that is corrected in the same way."}, "structure": {"cell": {"a": 4.915, "c": 16.234}, "sites": [["Na", "6c", 0, 0, 0.1979], ["Mg", "3a", 0, 0, 0], ["C", "6c", 0, 0, 0.4096], ["O", "18f", 0.0435, 0.4511, 0.2557]], "relaxed_in": "r²SCANh", "starting_structure": "a measured one from the Crystallography Open Database", "before_relaxation": {"space_group": "R-3", "cell": {"a": 4.942, "c": 16.406}, "sites": [["Na", "6c", 0, 0, 0.196], ["Mg", "3a", 0, 0, 0], ["C", "6c", 0, 0, 0.41], ["O", "18f", 0.0403, 0.4657, 0.2567]]}}, "values": {"volume_Å3_per_atom": 10.29, "density_g_per_cm3": 2.79, "formation_energy_eV_per_atom": -2.049, "band_gap_eV": 6.34, "least_direct_gap_eV": 6.43, "magnetic_order": "none"}, "measured": ["Measured at an unlisted temperature: a = 4.942 Å and c = 16.406 Å (American Mineralogist 58, 211, 1973; COD 9000298). The relaxed volume is 2.1% smaller. In the measured cell, the relaxed fractional coordinates put every atom within 0.09 Å of its measured place."], "notes_on_the_results": {"notes": ["Relaxed Na₂Mg(CO₃)₂: space group R-3, 11 atoms in the primitive cell, 10.29 Å³ per atom, 2.79 g/cm³", "Neighbours: Na has 6 O (3 at 2.32 and 3 at 2.55 Å) [3 more O at 2.96 Å]. Mg has 6 O at 2.07 Å [MgO₆ octahedron, angles 87 to 93°]. C has 3 O at 1.28 Å. O has 1 C at 1.28 Å, 1 Mg at 2.07 Å and 2 Na at 2.32 and 2.55 Å. The shortest Na–Na distance is 3.01 Å and Na–Mg 3.21 Å.", "Formation energy: −2.049 eV per atom, from bcc Na (space group Im-3m), hcp Mg (space group P6_3/mmc), graphite (space group P6_3/mmc) and O₂ molecules.", "Magnetism: no moments.", "r²SCAN had relaxed the crystal to 10.36 Å³ per atom.", "Band gap (r²SCANh): 6.34 eV, indirect, from the zone-boundary point k = (0.5, 0, 0.5) to Γ. The least direct gap is 6.43 eV, at Γ. On this structure r²SCAN's gap is 5.32 eV, and its least direct gap is 5.41 eV. Here k is in the reciprocal axes of the conventional cell."]}, "run_times": {"this_calculation": ["r²SCAN single point, 4 runs (11 atoms): from 4 s (25 k-points) to 9 s (432 k-points) on 4 vCPUs, summing to 31 s.", "r²SCAN relaxation (11 atoms, 98 k-points, 6 steps): 10 s on 4 vCPUs (AMD EPYC).", "r²SCANh relaxation (11 atoms, 25 k-points, 6 steps): 34 s on 16 vCPUs (Intel Xeon).", "r²SCAN single point with band energies, 2 runs (11 atoms, 98 k-points): 3 s (bands at 31 k-points) and 14 s (bands at 139 k-points) on 4 vCPUs.", "r²SCANh single point (11 atoms, 4×4×4 k-mesh): 14 s on 16 vCPUs (Intel Xeon).", "Together these used 17 vCPU-minutes."]}}